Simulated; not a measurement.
{"material": "Pt(001) on CeO₂(110) (fluorite structure)", "family": "metal films on oxides and halides", "design": {"metal": "Pt(001)", "substrate": "CeO2(110)"}, "interface": "Pt(001) on CeO₂(110) (fluorite structure)", "metal_structure": "fcc", "model": "A clean film on a clean face, at 0 K. It is strained to a common cell with at least six of its atoms to a layer, and never to a smaller one or a multiple of that, even where the two lattices match, so it usually meets the face at many different sites. The work of adhesion is the work to part them, or twice the metal's surface energy if that is less. The contact angle follows from it by the Young–Dupré equation.", "method": "r²SCAN+rVV10 with PAW at 450 eV, in the DFT code. The learned potential PET-MAD searched for the face's reconstruction and the film's placing, and DFT relaxed the lowest that it found, with the ceramic's lower half held and the film's outer layers rigid. There is no dipole correction. Each material's crystal and surface energy, and an insulator's band edges, were calculated once beforehand, and aren't among this design's timed runs.", "check_against_measurements": {"summary": "The work of adhesion was compared with published wetting, mostly read at second hand (Harding 1970, Ogino 1973, Li 1992, Gladkikh 2015, and others). Nearly all is of liquid drops, whose works were divided by 0.78, the median ratio of the liquids' measured tensions to the calculated surface energies. On 46 pairs, changes were 0.73 J/m² off, against 0.84 for predicting none, but changes of substrate alone were no better than predicting none, and Fe, Co and Ni on silica came out about 1 J/m² too low. So the least change is supported only for a change of metal. A single contact angle, fitted to all pairs, does better, at 0.60. Pairs that reacted in the laboratory were left out, though some are allowed here, such as Ti on MgO. The angle was not scored, and the height and the barrier are unchecked. Three pairs that were found later, on Y₂O₃ and BaTiO₃, were missed by 0.4 to 0.6 J/m², and leave those figures nearly as they are. Only 16 of the listed crystals were compared, so the rest are unchecked, as are films of Sb, Bi and compounds.", "properties": {"work of adhesion": {"bar": "missed, with an error in a change of 0.73 J/m² where at most 0.45 was allowed, and 73% of signs right where 80% were needed", "least_change_taken_as_resolved": "0.8 J/m²"}}, "failed": {"a work of adhesion's change between two substrates": "an error in a change of 0.68 J/m², against a bar of 0.45 and 0.60 for predicting no change"}}, "warnings": ["There is no Hubbard U, and no spin unless the metal is a magnet, so electrons that pass to the oxide's cations are poorly described."], "work_of_adhesion_J_per_m2": 1.66, "work_to_part_J_per_m2": 1.66, "work_to_part_before_sides_relax_J_per_m2": 2.16, "work_to_part_by_PET_MAD_J_per_m2": 1.2, "given_back_as_sides_relax_J_per_m2": {"film": 0.3, "ceramic": 0.2}, "contact_angle_degrees": 110, "metal_surface_energy_J_per_m2": 2.5, "ceramic_surface_energy_mean_of_both_faces_J_per_m2": 1.46, "first_layer_above_highest_ceramic_atom_angstrom": 2.14, "first_layer_to_nearest_ceramic_atom": {"Pt–Ce": {"least_angstrom": 2.94, "mean_angstrom": 3.04, "film_atoms": 8, "film_atoms_near_the_least": 8, "near_means_within_angstrom": 0.35}, "Pt–O": {"least_angstrom": 2.07, "mean_angstrom": 2.46, "film_atoms": 8, "film_atoms_near_the_least": 5, "near_means_within_angstrom": 0.35}}, "in_the_top_angstrom_of_a_cell_of_the_bare_face": "2 O and 1 Ce", "area_angstrom2": 62.3, "film_principal_strains": [0.0357, -0.0236], "angle_as_laid_between_film_shortest_in_plane_bond_and_face_shortest_repeat_degrees": 0.0, "k_mesh": [5, 2, 1], "electron_barrier_with_HSE06_edges_eV": 1.07, "ceramic_HSE06_gap_on_its_mesh_eV": 3.7, "barrier_range_over_the_middle_atoms_eV": 0.15, "barrier_definition": "The bulk's HSE06 conduction edge, lined up on the electrostatic potential at the slab's middle atoms, less the slab's r²SCAN+rVV10 Fermi level. The range is the span of those atoms' line-ups. That span is between single sites of a thin, relaxed slab, and isn't the mean's error. In 173 test designs the innermost atoms alone moved the mean by at most about 0.25 eV.", "bulk_HSE06_and_r2SCAN_edges_seconds_on_16_CPUs": 5, "structure_relaxed_by_PET_MAD": {"cell_angstrom": [[0.0, 5.421, 0.0], [-11.5, 0.0, 0.0], [0.0, 0.0, 26.88]], "elements": ["Ce", "Ce", "Ce", "O", "O", "O", "O", "O", "O", "Ce", "Ce", "Ce", "O", "O", "O", "O", "O", "O", "Ce", "Ce", "Ce", "O", "O", "O", "O", "O", "O", "Ce", "Ce", "Ce", "O", "O", "O", "O", "O", "O", "Ce", "Ce", "Ce", "O", "O", "O", "O", "O", "O", "Pt", "Pt", "Pt", "Pt", "Pt", "Pt", "Pt", "Pt", "Pt", "Pt", "Pt", "Pt", "Pt", "Pt", "Pt", "Pt", "Pt", "Pt", "Pt", "Pt", "Pt", "Pt", "Pt", "Pt", "Pt", "Pt", "Pt", "Pt", "Pt", "Pt", "Pt", "Pt"], "positions_angstrom": [[-5.751, 2.711, 5.626], [-1.918, 2.711, 5.626], [-9.584, 2.711, 5.626], [-7.665, 1.43, 5.5], [-3.831, 1.43, 5.5], [-11.498, 1.43, 5.5], [-7.666, 3.998, 5.504], [-3.833, 3.998, 5.504], [-11.499, 3.998, 5.504], [-7.666, 5.421, 7.311], [-3.832, 5.421, 7.311], [-11.499, 5.421, 7.311], [-5.75, 4.057, 7.382], [-1.916, 4.057, 7.382], [-9.583, 4.057, 7.382], [-5.75, 1.362, 7.381], [-1.916, 1.362, 7.381], [-9.583, 1.362, 7.381], [-5.75, 2.71, 9.304], [-1.917, 2.71, 9.304], [-9.583, 2.71, 9.304], [-7.666, 1.355, 9.305], [-3.833, 1.355, 9.305], [0.0, 1.355, 9.305], [-7.666, 4.066, 9.305], [-3.833, 4.066, 9.305], [0.0, 4.066, 9.305], [-7.659, 5.439, 11.224], [-3.835, 5.41, 11.278], [-0.0, 5.394, 11.256], [-5.746, 4.072, 11.24], [-2.009, 4.072, 11.232], [-9.521, 4.115, 11.199], [-5.749, 1.358, 11.228], [-1.901, 1.364, 11.33], [-9.576, 1.394, 11.228], [-5.778, 2.693, 13.045], [-1.894, 2.722, 13.116], [-9.593, 2.767, 13.026], [-7.646, 4.05, 13.229], [-3.858, 4.018, 13.285], [-0.031, 3.937, 12.909], [-7.644, 1.358, 13.22], [-3.909, 1.356, 13.294], [0.157, 1.317, 13.319], [-7.81, 6.678, 15.262], [-4.44, 6.691, 15.315], [-1.727, 6.691, 15.722], [-10.635, 6.478, 15.24], [-7.541, 9.425, 15.29], [-4.427, 9.456, 15.303], [-1.64, 9.426, 15.731], [-10.331, 9.279, 15.611], [-8.741, 8.075, 17.425], [-5.972, 8.113, 17.268], [-3.212, 8.078, 17.501], [-0.179, 8.044, 17.545], [-8.816, 5.394, 17.398], [-6.0, 5.406, 17.288], [-3.21, 5.361, 17.518], [-0.16, 5.364, 17.54], [-7.399, 6.733, 19.418], [-4.524, 6.733, 19.418], [-1.649, 6.733, 19.418], [-10.274, 6.733, 19.418], [-7.399, 9.443, 19.418], [-4.524, 9.443, 19.418], [-1.649, 9.443, 19.418], [-10.274, 9.443, 19.418], [-8.837, 8.088, 21.38], [-5.962, 8.088, 21.38], [-3.087, 8.088, 21.38], [-0.212, 8.088, 21.38], [-8.837, 5.378, 21.38], [-5.962, 5.378, 21.38], [-3.087, 5.378, 21.38], [-0.212, 5.378, 21.38]]}, "structure_relaxed_by_DFT": {"cell_angstrom": [[0.0, 5.421, 0.0], [-11.5, 0.0, 0.0], [0.0, 0.0, 26.88]], "elements": ["Ce", "Ce", "Ce", "O", "O", "O", "O", "O", "O", "Ce", "Ce", "Ce", "O", "O", "O", "O", "O", "O", "Ce", "Ce", "Ce", "O", "O", "O", "O", "O", "O", "Ce", "Ce", "Ce", "O", "O", "O", "O", "O", "O", "Ce", "Ce", "Ce", "O", "O", "O", "O", "O", "O", "Pt", "Pt", "Pt", "Pt", "Pt", "Pt", "Pt", "Pt", "Pt", "Pt", "Pt", "Pt", "Pt", "Pt", "Pt", "Pt", "Pt", "Pt", "Pt", "Pt", "Pt", "Pt", "Pt", "Pt", "Pt", "Pt", "Pt", "Pt", "Pt", "Pt", "Pt", "Pt"], "positions_angstrom": [[-5.751, 2.711, 5.626], [-1.918, 2.711, 5.626], [-9.584, 2.711, 5.626], [-7.665, 1.43, 5.5], [-3.831, 1.43, 5.5], [-11.498, 1.43, 5.5], [-7.666, 3.998, 5.504], [-3.833, 3.998, 5.504], [-11.499, 3.998, 5.504], [-7.666, 5.421, 7.311], [-3.832, 5.421, 7.311], [-11.499, 5.421, 7.311], [-5.75, 4.057, 7.382], [-1.916, 4.057, 7.382], [-9.583, 4.057, 7.382], [-5.75, 1.362, 7.381], [-1.916, 1.362, 7.381], [-9.583, 1.362, 7.381], [-5.75, 2.71, 9.304], [-1.917, 2.71, 9.304], [-9.583, 2.71, 9.304], [-7.666, 1.355, 9.305], [-3.833, 1.355, 9.305], [0.0, 1.355, 9.305], [-7.666, 4.066, 9.305], [-3.833, 4.066, 9.305], [0.0, 4.066, 9.305], [-7.656, 5.43, 11.213], [-3.842, 5.408, 11.261], [0.003, 5.394, 11.243], [-5.751, 4.064, 11.223], [-2.006, 4.058, 11.23], [-9.518, 4.102, 11.188], [-5.751, 1.353, 11.215], [-1.899, 1.355, 11.305], [-9.575, 1.378, 11.208], [-5.782, 2.694, 13.039], [-1.886, 2.702, 13.093], [-9.587, 2.744, 12.997], [-7.63, 4.057, 13.206], [-3.887, 4.018, 13.247], [-0.02, 3.921, 12.897], [-7.647, 1.358, 13.191], [-3.91, 1.341, 13.252], [0.158, 1.292, 13.288], [-7.791, 6.702, 15.258], [-4.409, 6.684, 15.295], [-1.718, 6.68, 15.73], [-10.614, 6.533, 15.254], [-7.64, 9.456, 15.279], [-4.322, 9.46, 15.292], [-1.626, 9.413, 15.723], [-10.374, 9.318, 15.59], [-8.786, 8.062, 17.399], [-6.0, 8.088, 17.223], [-3.23, 8.065, 17.48], [-0.183, 8.032, 17.52], [-8.817, 5.381, 17.379], [-6.014, 5.379, 17.252], [-3.243, 5.352, 17.492], [-0.155, 5.358, 17.524], [-7.424, 6.715, 19.363], [-4.549, 6.715, 19.363], [-1.674, 6.715, 19.363], [-10.299, 6.715, 19.363], [-7.424, 9.426, 19.363], [-4.549, 9.426, 19.363], [-1.674, 9.426, 19.363], [-10.299, 9.426, 19.363], [-8.862, 8.07, 21.326], [-5.987, 8.07, 21.326], [-3.112, 8.07, 21.326], [-0.237, 8.07, 21.326], [-8.862, 5.36, 21.326], [-5.987, 5.36, 21.326], [-3.112, 5.36, 21.326], [-0.237, 5.36, 21.326]]}, "run_times": ["search of a film's placings with PET-MAD (77 atoms): 76 s on 16 vCPUs (AMD EPYC).", "r²SCAN+rVV10 relaxation of a slab, 3 runs (45 to 77 atoms): 110 to 826 s each on 16 vCPUs (AMD EPYC).", "r²SCAN+rVV10 relaxation of a slab, 2 runs (32 atoms): 41 to 396 s each on 16 vCPUs (AMD EPYC, Intel Xeon).", "r²SCAN+rVV10 levels of a slab (77 atoms): 256 s on 16 vCPUs (AMD EPYC)."]}